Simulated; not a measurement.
{"formula": "K2PbO3", "space_group": "P6_3/mcm", "property": "lattice thermal conductivity", "of": {"temperature_K": 600}, "method": {"name": "the phonons' Boltzmann equation with three-phonon, four-phonon and isotope scattering, and wave-like tunnelling between branches, on forces from r²SCAN", "program": "The DFT code, phono3py 4.13 and FourPhonon 1.3, with our own scripts for the force constants", "known_error": "In our test of r²SCAN near 300 K on 7 crystals with such strongly damped phonons, it was typically a factor of 1.4 from the measured value, and mostly too low."}, "notes": ["The conductivity is a mean over directions, for the perfect lattice as it is at 0 K, whether or not that survives to this temperature.", "The force constants were fitted to the forces in 46 randomly displaced supercells, with Born charges found by perturbation theory with r²SCAN.", "The strongest bonds set the cubic forces' share, which says little of a loosely held atom.", "The carriers' medians are weighted by the heat that each mode carries, and that of the free path needn't be the product of the other two. These medians follow whichever modes still carry the heat, so more scattering can raise them.", "Branches are counted from the lowest at each wavevector.", "The phonons' mesh has 243 wavevectors, and a listed mode's share of the heat is that of all its equivalent wavevectors together. The modes nearest Γ also stand for the longer waves that the mesh misses, so their shares, and those of the lowest frequencies, depend on the mesh.", "Tunnelling between branches is in the conductivity, and is left out of the shares of the heat and of the medians.", "An element's sites are numbered in the order in which the structure lists them.", "Wavevectors q are in the reciprocal axes of the conventional cell.", "The vibrations are calculated without spin–orbit coupling, which can shift them with such heavy atoms.", "The remaining notes are on the crystal's structure and ground state.", "The measured crystal that matches it was made under high pressure, and may be only metastable at normal pressure.", "The gap in r²SCAN is typically 20 to 30% too narrow, by our tests."], "caution": "Some of these results are doubtful; see the notes after them.", "structure": {"cell": {"a": 6.014, "c": 12.405}, "sites": [["K", "2b", 0, 0, 0], ["K", "6g", 0.3113, 0, 0.25], ["Pb", "4d", "1/3", "2/3", 0], ["O", "12k", 0.3867, 0, 0.6001]], "relaxed_in": "r²SCAN", "starting_structure": "a measured one from the Crystallography Open Database"}, "values": {"conductivity_W_per_m_K": 1.9, "conductivity_by_axis_W_per_m_K": {"a": 2.2, "b": 2.2, "c": 1.3}, "isotopically_pure_conductivity_W_per_m_K": 1.9, "conductivity_in_100_nm_grains_W_per_m_K": 1.6, "conductivity_by_axis_within_one_100_nm_grain_W_per_m_K": {"a": 1.8, "b": 1.8, "c": 1.1}, "frequency_below_which_heat_is_carried_in_100_nm_grains_cm-1": {"50%": 58, "90%": 158}, "percent_of_heat_by_the_lowest_three_branches_in_100_nm_grains": 49, "lattice_thermal_diffusivity_mm2_per_s": 0.76, "isochoric_heat_capacity_MJ_per_m3_K": 2.47, "heat_carriers": {"median_free_path_nm": 13, "median_speed_km_per_s": 2.6, "median_lifetime_ps": 4.5, "percent_of_heat_capacity_that_carries_half_the_heat": 0.78}, "frequency_below_which_heat_is_carried_cm-1": {"50%": 48, "90%": 141}, "percent_of_heat_by_frequency_cm-1": {"0 to 50": 52, "50 to 100": 32, "100 to 150": 7, "150 to 200": 3, "200 to 250": 1, "250 to 300": 1, "over 300": 4}, "percent_of_heat_by_branch": {"1": 12, "2": 28, "3": 15, "4": 11, "5": 13, "6": 2, "7 to 72": 20}, "modes_that_carry_the_most_heat": [{"branch": 3, "at": "q = (1/9, 0, 0)", "equivalent_wavevectors": 6, "frequency_cm-1": 35, "speed_km_per_s": 4.8, "lifetime_ps": 17, "percent_of_heat": 10.9}, {"branch": 2, "at": "q = (1/9, 0, 1/3)", "equivalent_wavevectors": 12, "frequency_cm-1": 33, "speed_km_per_s": 2.9, "lifetime_ps": 14, "percent_of_heat": 7.4}, {"branch": 2, "at": "q = (1/9, 0, 0)", "equivalent_wavevectors": 6, "frequency_cm-1": 19, "speed_km_per_s": 2.7, "lifetime_ps": 32, "percent_of_heat": 6.5}, {"branch": 5, "at": "q = (1/9, 0, 1/3)", "equivalent_wavevectors": 12, "frequency_cm-1": 45, "speed_km_per_s": 3.5, "lifetime_ps": 4.1, "percent_of_heat": 3.1}, {"branch": 5, "at": "q = (0, 0, 1/3)", "equivalent_wavevectors": 2, "frequency_cm-1": 40, "speed_km_per_s": 4.1, "lifetime_ps": 12, "percent_of_heat": 2.8}, {"branch": 4, "at": "q = (1/9, 1/9, 0)", "equivalent_wavevectors": 6, "frequency_cm-1": 59, "speed_km_per_s": 4.5, "lifetime_ps": 5.8, "percent_of_heat": 2.8}, {"branch": 1, "at": "q = (1/9, 0, 1/3)", "equivalent_wavevectors": 12, "frequency_cm-1": 26, "speed_km_per_s": 2.3, "lifetime_ps": 7.7, "percent_of_heat": 2.6}, {"branch": 5, "at": "q = (1/9, 1/9, 1/3)", "equivalent_wavevectors": 12, "frequency_cm-1": 62, "speed_km_per_s": 3.8, "lifetime_ps": 3.3, "percent_of_heat": 2.3}], "heat_capacity_weighted_anharmonic_linewidth_percent_of_frequency": 6.0, "cubic_forces_at_classical_thermal_displacements_percent_of_harmonic": 29, "four_phonon_percent_of_heat_carrying_phonons_scattering": 14, "tunnelling_percent_of_conductivity": 21}, "ground_state": {"method": "r²SCAN", "program": "dft", "energy_above_hull_meV_per_atom": 0, "magnetic_order": "none"}, "notes_on_the_results": {"notes": ["The conductivity would be 14% higher without four-phonon scattering, and 1% lower in the relaxation-time approximation.", "Our own correction for the longest sound waves, which phono3py's mesh samples poorly, gives 12% of the conductivity.", "The grains' walls are taken to scatter every phonon. The conductivity in grains includes 0.40 W/(m K) of tunnelling, which was calculated again with the walls' scattering added to the modes' widths. The values by axis within one grain include tunnelling.", "Tunnelling isn't calculated again for the mean values without four-phonon scattering and with one isotope of each element, but is held at 0.40 W/(m K).", "By the fitted force constants, the lowest optical mode at Γ is 36 cm⁻¹, moving the atoms mostly perpendicular to c, with 78% of its kinetic energy on Pb and 14% on O; and the lowest mode of the waves that double the cell, at A, is 25 cm⁻¹, moving the atoms mostly perpendicular to c, with 68% of its kinetic energy on Pb, 18% on K (12% on K2) and 14% on O. Under 40 cm⁻¹ the fit can be off by tens of cm⁻¹, and can hide a weak instability. A mode can be low because its atoms are heavy, so these shares needn't show which atom is held most loosely.", "At 600 K its phonons are strongly damped. Heat then also shifts their frequencies, which is left out, and can change the value by a third or more.", "A separate calculation of its harmonic spectrum, by frozen waves, found no imaginary mode at its own wavevectors.", "The remaining notes are on the crystal's structure and ground state.", "Learned potentials relaxed some other structures of this formula and put them higher, and DFT didn't calculate them, so one may still be lower."]}, "run_times": {"this_property": ["Drawing of randomly displaced supercells: 2 s on 4 vCPUs (AMD EPYC).", "r²SCAN single point, 50 runs: from 12 s (72 atoms, 6 k-points) to 44 s (120 atoms, 8 k-points) on 16 vCPUs (AMD EPYC), summing to 20 min.", "r²SCAN DFPT permittivity and Born charges with their ground state (24 atoms, 75 k-points, further k-points of its own for the field's response): 25 s on 16 vCPUs (AMD EPYC).", "phono3py and FourPhonon, phonon Boltzmann transport with three-phonon scattering and randomly sampled four-phonon processes, after a fit of force constants to given forces (24 atoms, 243 three-phonon q-points): 3.4 min on 16 vCPUs (AMD EPYC).", "Together these used 6.4 vCPU-hours."]}}